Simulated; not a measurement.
{"formula": "MnCr2SnO6", "space_group": "R3", "property": "infrared spectrum", "method": {"name": "r²SCAN+U (U = 1.7 eV on Mn and 1 eV on Cr), from the harmonic vibrations at Γ and the Born charges, with those charges from Berry phases, and with the electronic permittivity in HSE06", "program": "dft", "known_error": "In our tests of r²SCAN on 200 measured infrared and Raman lines of 41 crystals, half of the frequencies were within 1.6% and nine in ten within 7%, soft ones worst, but no intensity was compared with a measurement; none of those tests was on a magnet."}, "notes": ["In our tests HSE06's electronic permittivity was 5% below the measured one in MnO, and 7 to 25% below PBEsol+U's in four oxides.", "By symmetry, the optical modes are 9A + 9E, seen in both Raman and infrared spectra.", "Only a few kinds of bond are examined in naming a mode's motion, so it may also stretch others.", "The lines are at their harmonic, transverse frequencies. Stability away from Γ wasn't calculated. Intensities are areas, averaged over directions and for a mole of the formula as it's written. A relative one has the largest as 100. Brackets give the direction of the field that is absorbed. Only the main shares of the kinetic energy are given.", "The values leave out spin–orbit coupling.", "The remaining notes are on the crystal's structure and ground state.", "In our tests on oxides, the gap in r²SCAN with a U missed measured ones by 0.5 eV on average, and was about as often too wide as too narrow.", "r²SCAN+U can choose the wrong magnetic order, or give one to a crystal that really has none."], "structure": {"cell": {"a": 5.184, "c": 13.836}, "sites": [["Mn", "3a", 0, 0, 0], ["Cr", "3a", 0, 0, 0.2136], ["Cr", "3a", 0, 0, 0.7147], ["Sn", "3a", 0, 0, 0.5099], ["O", "9b", 0.0369, 0.3497, 0.7872], ["O", "9b", 0.0584, 0.7022, 0.2837]], "relaxed_in": "r²SCAN+U (U = 1.7 eV on Mn and 1 eV on Cr)", "starting_structure": "a calculated one from the Alexandria database"}, "values": {"infrared_active_lines": 18, "strongest_line_cm-1": 480, "its_intensity_km_per_mol": 2973, "total_intensity_km_per_mol": 7788, "highest_polar_longitudinal_frequency_cm-1": 704, "lines": [{"frequency_cm-1": 166, "symmetry": "A (∥ c)", "relative_intensity": 1, "raman_active": true, "kinetic_energy": "Mn 72%, Sn 16%"}, {"frequency_cm-1": 206, "symmetry": "E (⊥ c)", "relative_intensity": 2, "raman_active": true, "kinetic_energy": "Mn 70%, Sn 21%"}, {"frequency_cm-1": 213, "symmetry": "A (∥ c)", "relative_intensity": 6, "raman_active": true, "kinetic_energy": "Cr 38%, Sn 36%, O 17%"}, {"frequency_cm-1": 248, "symmetry": "E (⊥ c)", "relative_intensity": 5, "raman_active": true, "kinetic_energy": "Cr 40%, Sn 32%, O 21%"}, {"frequency_cm-1": 298, "symmetry": "E (⊥ c)", "relative_intensity": 0, "raman_active": true, "kinetic_energy": "O 83%"}, {"frequency_cm-1": 346, "symmetry": "E (⊥ c)", "relative_intensity": 7, "raman_active": true, "kinetic_energy": "Cr 75%"}, {"frequency_cm-1": 349, "symmetry": "A (∥ c)", "relative_intensity": 24, "raman_active": true, "kinetic_energy": "O 60%, Cr 40%"}, {"frequency_cm-1": 378, "symmetry": "A (∥ c)", "relative_intensity": 0, "raman_active": true, "kinetic_energy": "Cr 66%, O 20%"}, {"frequency_cm-1": 389, "symmetry": "E (⊥ c)", "relative_intensity": 10, "raman_active": true, "kinetic_energy": "O 85%"}, {"frequency_cm-1": 414, "symmetry": "A (∥ c)", "relative_intensity": 2, "raman_active": true, "kinetic_energy": "O 93%"}, {"frequency_cm-1": 470, "symmetry": "E (⊥ c)", "relative_intensity": 21, "raman_active": true, "kinetic_energy": "O 93%", "motion": "stretches Cr–O"}, {"frequency_cm-1": 478, "symmetry": "A (∥ c)", "relative_intensity": 51, "raman_active": true, "kinetic_energy": "O 86%", "motion": "stretches Cr–O"}, {"frequency_cm-1": 480, "symmetry": "E (⊥ c)", "relative_intensity": 100, "raman_active": true, "kinetic_energy": "O 81%, Cr 16%", "motion": "stretches Cr–O"}, {"frequency_cm-1": 522, "symmetry": "A (∥ c)", "relative_intensity": 2, "raman_active": true, "kinetic_energy": "O 97%", "motion": "stretches Sn–O"}, {"frequency_cm-1": 546, "symmetry": "E (⊥ c)", "relative_intensity": 16, "raman_active": true, "kinetic_energy": "O 94%", "motion": "stretches Cr–O"}, {"frequency_cm-1": 601, "symmetry": "A (∥ c)", "relative_intensity": 3, "raman_active": true, "kinetic_energy": "O 100%", "motion": "stretches Sn–O"}, {"frequency_cm-1": 609, "symmetry": "E (⊥ c)", "relative_intensity": 8, "raman_active": true, "kinetic_energy": "O 96%", "motion": "stretches Sn–O and Cr–O"}, {"frequency_cm-1": 655, "symmetry": "A (∥ c)", "relative_intensity": 0, "raman_active": true, "kinetic_energy": "O 100%", "motion": "stretches Cr–O"}]}, "ground_state": {"method": "r²SCAN+U", "program": "dft", "energy_above_hull_meV_per_atom": 81, "magnetic_order": "ferrimagnetic"}, "notes_on_the_results": {"notes": ["The Born charges, as means over directions and each element's atoms, are 2.44 for Mn, 3.32 for Cr, 4.05 for Sn and −2.19 for O. A line's dipole needn't follow from the mean Born charges, since their principal values run from −3.15 to −1.35 for O."]}, "run_times": {"this_property": ["r²SCAN+U finite-difference Γ-point phonons with their ground state (10 atoms, 162 k-points, spin-polarised): 1.8 min on 16 vCPUs (AMD EPYC).", "r²SCAN+U single point with Berry-phase polarisation (10 atoms, 6×6×6 k-mesh, spin-polarised): 25 s on 4 vCPUs (Intel Xeon).", "r²SCAN+U single point with Berry-phase polarisation, 20 runs (10 atoms, 6×6×6 k-mesh, spin-polarised): 9 to 41 s each on 16 vCPUs, summing to 6.8 min.", "HSE06 single point (10 atoms, 50 k-points, spin-polarised): 18 s on 16 vCPUs (AMD EPYC).", "HSE06 DFPT permittivity and Born charges with their ground state (10 atoms, 50 k-points, further k-points of its own for the field's response, spin-polarised): 3.2 min on 16 vCPUs (Intel Xeon).", "Together these used 3.3 vCPU-hours."]}}